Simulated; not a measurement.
{"formula": "BaNiGe3", "space_group": "I4mm", "property": "Bader charges", "method": {"name": "r²SCAN, with Bader's analysis of the density", "program": "our DFT code", "known_error": "In our tests on over 100 crystals, our DFT code's and VASP's mean charges of an element differed by 0.01 e in the median, and by about 0.3 e at most, in perchlorates, where our DFT code's match a calculation with all the electrons."}, "notes": ["Sites are numbered by element in the order of the structure's list, and are given only where an element's atoms differ by 0.05 e or more.", "A Bader charge is not an oxidation state: in a salt it's usually smaller, and in an alloy it also counts how the atoms share the space.", "Our own script averages the atoms' charges, and gives any maximum of the density on a bond between two like atoms of a non-metal or metalloid to those atoms.", "Electrons between the atoms, as in an electride, count as an atom's unless the density has a maximum there."], "structure": {"cell": {"a": 4.47, "c": 10.144}, "sites": [["Ba", "2a", 0, 0, 0], ["Ni", "2a", 0, 0, 0.3473], ["Ge", "2a", 0, 0, 0.5929], ["Ge", "4b", 0, 0.5, 0.2506]], "relaxed_in": "r²SCAN", "starting_structure": "a calculated one, made by putting other elements into a structure from the Materials Project or the Crystallography Open Database and relaxing it with the learned potential PET-OMat"}, "values": {"mean_charges_e": {"Ba": 1.21, "Ni": -0.33, "Ge": -0.29}, "charges_of_unlike_sites_e": {"Ge1": -0.42, "Ge2": -0.23}, "mean_basin_volumes_Å3": {"Ba": 23.8, "Ni": 15.5, "Ge": 20.7}}, "ground_state": {"method": "r²SCAN", "program": "our DFT code", "energy_above_hull_meV_per_atom": 42, "magnetic_order": "none"}, "run_times": {"this_property": ["Our DFT code, r²SCAN single point with Bader charges (5 atoms, 864 k-points): 13 s on 4 vCPUs (AMD EPYC)."]}}